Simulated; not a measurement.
{"title": "Selective deposition: the packing of a layer of HexSH [hexanethiol] on amorphous HfO₂ with 6.7 OH per nm²", "series": [{"series": "Selective deposition: a layer of HexSH [hexanethiol] on each surface", "what_changes": "the surface"}, {"series": "Selective deposition: a layer of each inhibitor on amorphous HfO₂ with 6.7 OH per nm²", "what_changes": "the inhibitor"}], "layer": "a layer of C₆H₁₃S from HexSH, held by S–Hf bonds, in place of some of the face's OH", "equation": "HexSH + OH* → C₆H₁₃S* + H₂O", "notation": "A star marks what is bound to the surface.", "method": {"slab": "The slab was cut from a glass that the learned potential PET-MAD-S 1.6 quenched from the melt, and that r²SCAN+rVV10 relaxed to zero stress. Its lower part is held, and carries three split water molecules. That potential placed the water, and annealed the slab, and r²SCAN+rVV10 then chose among several forms. For this record DFT relaxed all but the 49 held atoms of the slab's 105 (Hf₂₈H₁₄O₆₃), in a periodic cell of 11.05 by 10.82 Å at 92° (1.19 nm²) that is 35 Å high.", "dft": "Plane-wave PAW DFT, with a cutoff of 540 eV (around which the plane waves fade out), the Γ point alone, Gaussian smearing of 0.01 eV and a dipole correction. Each gas is one molecule in a box, at the same cutoff. Structures were converged on r²SCAN+rVV10's own forces, nearly always to 0.04 eV/Å, and to 0.1 unless a doubt says otherwise, by our optimiser, in which a learned potential only chooses the next point. Each energy is then a single point with a search for lower electronic states, magnetic ones included. The values in HSE06-D3(BJ), optB88-vdW, rev-vdW-DF2 and ωB97M-V are such single points on r²SCAN+rVV10's structures, and not those methods' own minima or saddles.", "form": "Its form is the product of a first reaction on the clean face: condensation of its S–H with the face's O–H group.", "search": "Molecules were added one at a time, from 477 starts in all, which the potential PET-MAD (PET-MAD-S 1.6, learned from r²SCAN without spin), with D3(BJ) added, relaxed and ranked. In that search each took the lowest site that was left, and the earlier ones kept theirs, though DFT may have preferred other sites at each coverage. The best were also annealed from 450 K with a second learned potential. At each listed coverage DFT took a few steps from the best few of each search, and relaxed the lowest. A lower packing may exist.", "lower_forms": "In r²SCAN+rVV10, the search for a precursor's reactions on this layer found the cell with 4 molecules 0.31 eV lower and the layer with a hole 0.31 eV lower. DFT relaxed each such form, in which molecules or protons have moved. The energies below are the lowest forms', but the structures, their other properties and the run times are the first search's."}, "known_errors": ["This method's transition states missed our check against measurements: r²SCAN+rVV10 put 18 of 19, mostly of small molecules on silicon and metals, lower against the gas than experiments do, and was off by 0.38 eV on average (76% of their mean size, or 3.7 decades in a rate at 250 °C), and rev-vdW-DF2 by 0.30 eV (59%). A second check judged r²SCAN+rVV10's mean errors by pass marks that we fixed beforehand. Its measurements are mostly of small molecules, and its desorptions mostly of weakly bound ones, near 200 K. The 55 free-energy barriers to desorption from metals were 22% off, mostly too high, which passes, but is no better than guessing one value for all (rev-vdW-DF2 was 30% off, mostly too low, and misses). Without Au and Ag r²SCAN+rVV10's error is 32%, which would miss. The 31 on bare oxides and graphite were 18% off, which passes (rev-vdW-DF2 was 29% off, and misses). The 20 prefactors of desorption were 1.5 decades off, mostly too high, which only just passes, but is no better than guessing one value for all. The 16 free-energy barriers to a first reaction on metals were 26% off, mostly too low, which misses (rev-vdW-DF2 was 26% off, mostly too low, and misses). The 14 free-energy barriers to a layer's decomposition on metals were 51% off, mostly too high, which misses, and is no better than guessing one value for all (rev-vdW-DF2 was 50% off, and misses). The worst was four times too high, in a perfect layer that left its fragments no free site, and 3 more layers gave no value. The 10 chances that a precursor reacts at a collision were 4.2 decades off, too high in 8, which misses, and is no better than guessing one value for all (rev-vdW-DF2 was 4.0 decades off, too high in 8, and misses). About half of those references are our estimates from the dose that saturates a face, whereas the calculation is for its best site. The 12 chances that H₂ or CH₄ reacts at a collision with a metal were 1.6 decades off, too high in 12, which passes (rev-vdW-DF2 was 1.0 decades off, too high in 10, and passes). The 43 full layers' densities were 27% off, which misses. On metals the outcome was right for 42 of 43 molecules that react on heating, and 18 of 27 that leave whole, which misses. Another 5 of its slowest cases hadn't ended. No rate was checked for a precursor of Mo, Ru or Hf, on a native oxide, or for any precursor on a layer.", "Of 30 random early layers that were searched again, twice as hard and from another seed, 28 (nine on conductors) were compared in r²SCAN+rVV10, as the other two had since been given another form. The full layer's count changed in 10 (36%), by one molecule in seven and by two in three, so its density is rough. At the same coverage the mean energy of adding moved by 0.05 eV on average (4% of its mean size), either way. The first molecule's moved by over 0.1 eV in five, and by 0.69 eV (32%) at most.", "This is one patch of 1.2 nm² of one glass, whose sites differ from each other and from other patches'.", "Every molecule takes one form, that of the first on the clean face, and counts only if it lies about as close to the face as that. Later reactions, such as further bonds to the face or cross-links, are left out, as are the barriers to adding each molecule. The cell holds a whole number of molecules, so the density comes in steps of 0.84 per nm². A real layer has disorder and gaps that so small a cell can't show.", "Energies are electronic ones, extrapolated to no smearing, with no zero-point, thermal or entropy terms and no spin–orbit coupling. They hold for this slab and coverage, and the slab's size wasn't varied for this case.", "These are calculated steps on ideal slabs, and no forecast of whether or where a film grows, even where the methods agree. A rule that we built on such steps called 22 of 50 published cases of selective deposition rightly (44%), where always saying “no selectivity” gets 25."], "coverages": {"about": "An energy of adding is the equation's, for each molecule that was added since the row before, and is negative where that is favourable. Heights are those of each molecule's top atom above the clean face's four highest heavy atoms. The hidden share and the widest opening (a circle's diameter) are of the molecules' van der Waals spheres, seen from straight above. The spacing is the mean distance to the nearest molecule's foot. Charges are Bader's, for each molecule's largest fragment. All but the energies are r²SCAN+rVV10's.", "in_order": [{"molecules": 0, "per_nm2": 0.0, "protons_on_the_face": {"O–H": 8}, "dipole_e_Å": 0.45, "levels_from_the_vacuum_eV": {"highest_filled": -5.68, "lowest_empty": -1.4}}, {"molecules": 1, "per_nm2": 0.8, "energy_of_adding_eV": {"r²SCAN+rVV10": -0.38, "rev-vdW-DF2": -0.27, "optB88-vdW": -0.47, "HSE06-D3(BJ)": -0.76, "ωB97M-V": -0.45}, "bonds_to_the_face": {"S–Hf": {"for_each_molecule": 2.0, "mean_Å": 2.69}}, "heights_Å": [2.8], "spacing_Å": 10.8, "hidden_share": 0.36, "widest_opening_Å": 6.5, "charge_e": -0.63, "protons_on_the_face": {"O–H": 7}, "dipole_e_Å": 0.38, "levels_from_the_vacuum_eV": {"highest_filled": -5.82, "lowest_empty": -1.49}}, {"molecules": 2, "per_nm2": 1.7, "bonds_to_the_face": {"S–Hf": {"for_each_molecule": 1.5, "mean_Å": 2.64}}, "heights_Å": [3.0, 3.9], "spacing_Å": 4.6, "hidden_share": 0.7, "widest_opening_Å": 3.5, "charge_e": -0.62, "protons_on_the_face": {"O–H": 6}, "dipole_e_Å": 0.2, "levels_from_the_vacuum_eV": {"highest_filled": -5.57, "lowest_empty": -1.76}}, {"molecules": 3, "per_nm2": 2.5, "bonds_to_the_face": {"S–Hf": {"for_each_molecule": 1.3, "mean_Å": 2.6}}, "heights_Å": [2.7, 4.2, 5.5], "spacing_Å": 3.6, "hidden_share": 0.88, "widest_opening_Å": 2.1, "charge_e": -0.61, "protons_on_the_face": {"O–H": 5}, "dipole_e_Å": 0.14, "levels_from_the_vacuum_eV": {"highest_filled": -5.06, "lowest_empty": -1.84}}, {"molecules": 4, "per_nm2": 3.3, "energy_of_adding": "In r²SCAN+rVV10 it's -0.09 eV between the first search's packings, and -0.41 between the lowest forms found. What lowered one of the two cells may lower the other too, so it probably lies between those.", "bonds_to_the_face": {"S–Hf": {"for_each_molecule": 1.8, "mean_Å": 2.66}}, "heights_Å": [5.7, 6.9, 7.4, 7.9], "spacing_Å": 3.6, "hidden_share": 0.84, "widest_opening_Å": 2.8, "charge_e": -0.6, "protons_on_the_face": {"O–H": 4}, "dipole_e_Å": 0.24, "levels_from_the_vacuum_eV": {"highest_filled": -5.69, "lowest_empty": -1.78}}, {"molecules": 5, "per_nm2": 4.2, "is": "the full layer", "bonds_to_the_face": {"S–Hf": {"for_each_molecule": 1.8, "mean_Å": 2.65}}, "heights_Å": [5.8, 7.1, 7.5, 7.8, 8.4], "spacing_Å": 3.2, "hidden_share": 0.92, "widest_opening_Å": 1.9, "charge_e": -0.59, "protons_on_the_face": {"O–H": 3}, "dipole_e_Å": 0.17, "levels_from_the_vacuum_eV": {"highest_filled": -5.34, "lowest_empty": -1.97}}, {"molecules": 6, "per_nm2": 5.0, "is": "one more than the full layer", "bonds_to_the_face": {"S–Hf": {"for_each_molecule": 2.0, "mean_Å": 2.7}}, "heights_Å": [6.3, 7.3, 7.8, 7.8, 8.7, 9.7], "spacing_Å": 3.0, "hidden_share": 0.99, "widest_opening_Å": 0.4, "charge_e": -0.6, "protons_on_the_face": {"O–H": 2}, "dipole_e_Å": 0.27, "levels_from_the_vacuum_eV": {"highest_filled": -4.94, "lowest_empty": -1.88}}]}, "full_layer": {"criterion": "By our own criterion the layer is full once further molecules would each gain over 0.8 eV less than the first, on average. That is, roughly and within bounds of our own, how much more weakly a molecule could bind and still be taken up and stay at 200 °C.", "molecules": 5, "per_nm2": 4.2, "count_by_each_method_among_the_listed_coverages": {"r²SCAN+rVV10": 5, "rev-vdW-DF2": 5, "optB88-vdW": 5, "HSE06-D3(BJ)": 4, "ωB97M-V": 5}}, "values": [{"quantity": "the energy of adding the first molecule", "eV": {"r²SCAN+rVV10": -0.38, "rev-vdW-DF2": -0.27, "optB88-vdW": -0.47, "HSE06-D3(BJ)": -0.76, "ωB97M-V": -0.45}, "agreement": "The slab's 5 methods with dispersion agree on the sign, and span 0.49 eV, or 129% of r²SCAN+rVV10's value."}, {"quantity": "the mean energy of adding a molecule, up to the full layer", "eV": {"r²SCAN+rVV10": -0.12, "rev-vdW-DF2": -0.11, "optB88-vdW": -0.28, "HSE06-D3(BJ)": -0.37, "ωB97M-V": -0.21}, "agreement": "The slab's 5 methods with dispersion agree on the sign, and span 0.26 eV, or 217% of r²SCAN+rVV10's value."}], "structure": {"about": "The full layer as r²SCAN+rVV10 relaxed it, in Å, without the hydrogens on carbon. The vacuum lies along +z.", "cell_in_the_plane": [[11.05, 0.0], [-0.3, 10.82]], "molecules": ["C -2.33 9.26 22.72; C -1.92 10.30 21.68; C -0.87 9.76 20.72; C -0.31 10.80 19.76; C 0.87 10.27 18.96; C 1.53 11.35 18.12; S 3.00 10.70 17.24", "C 7.79 4.96 24.70; C 7.35 4.50 23.31; C 8.27 5.01 22.21; C 7.79 4.67 20.81; C 8.78 5.10 19.74; C 8.31 4.85 18.31; S 7.00 6.04 17.79", "C 0.81 6.57 25.30; C 0.39 6.22 23.88; C 1.35 6.76 22.84; C 0.96 6.42 21.41; C 1.96 6.96 20.40; C 1.59 6.61 18.97; S 2.93 7.11 17.80", "C 5.11 -3.14 24.14; C 5.58 -3.35 22.70; C 5.45 -2.10 21.85; C 5.99 -2.29 20.44; C 5.97 -1.00 19.63; C 6.52 -1.19 18.23; S 6.74 0.42 17.38", "C 1.92 -0.13 24.43; C 2.08 0.37 23.01; C 3.34 1.21 22.81; C 3.49 1.70 21.37; C 4.82 2.38 21.09; C 4.96 2.87 19.66; S 4.00 4.42 19.39"], "atoms_of_the_face_that_they_are_bonded_to": "Hf 4.49 5.16 16.96; Hf 2.22 10.09 14.77; Hf 7.47 6.63 15.31; Hf 7.88 0.22 15.14; Hf 4.69 1.71 15.95; Hf 1.88 6.83 15.42"}, "notes_on_the_results": {"doubts": ["At 200 °C, with the inhibitor at 100 Pa and what it gives off at 0.1 Pa, this layer's free energy is up to 0.6 eV a cell above that of a layer of 2 molecules, by r²SCAN+rVV10 and a lone molecule's thermal terms. So it would fill only with more of the inhibitor, or less of that gas."]}, "run_times": ["search for a layer's packing with the learned potential PET-MAD and D3(BJ), 8 runs (125 to 265 atoms): 357 to 1,523 s each on 32 vCPUs (AMD EPYC, Intel Xeon).", "r²SCAN+rVV10 relaxation, with the learned potential PET-MAD choosing the steps, 4 runs (105 to 195 atoms): 38 to 615 s each on 16 vCPUs (AMD EPYC).", "r²SCAN+rVV10 single point, with a search for lower electronic states, 11 runs (105 to 231 atoms): 114 to 277 s each on 16 vCPUs (AMD EPYC).", "anneals by molecular dynamics, and relaxations with a learned potential, and not DFT, 7 runs (123 to 231 atoms): 120 to 179 s each on one shared H100.", "r²SCAN+rVV10 start of a relaxation, with the learned potential PET-MAD choosing the steps, 35 runs (123 to 231 atoms): 63 to 216 s each on 16 vCPUs (AMD EPYC).", "r²SCAN+rVV10 relaxation of a molecule in the DFT code, with the learned potential PET-MAD choosing the steps, 2 runs (3 to 21 atoms): 23 to 35 s each on 8 vCPUs (AMD EPYC).", "r²SCAN+rVV10 single point of a molecule in the DFT code, with a search for lower electronic states, 2 runs (3 to 21 atoms): 18 to 49 s each on 8 vCPUs (AMD EPYC).", "search for a layer's weakest molecule with the learned potential PET-MAD and D3(BJ), 2 runs (205 to 225 atoms): 165 to 252 s each on 16 vCPUs (AMD EPYC).", "rev-vdW-DF2 single point, with a search for lower electronic states, 7 runs (105 to 213 atoms): 73 to 108 s each on 16 vCPUs (AMD EPYC).", "optB88-vdW single point, with a search for lower electronic states, 7 runs (105 to 213 atoms): 72 to 114 s each on 16 vCPUs (AMD EPYC).", "HSE06-D3(BJ) single point, with a search for lower electronic states, 6 runs (105 to 213 atoms): 19 to 25 s each on one H200.", "ωB97M-V single point, with a search for lower electronic states, 7 runs (105 to 213 atoms): 43 to 53 s each on one H200.", "HSE06-D3(BJ) single point, with a search for lower electronic states (195 atoms): 27 s on one H100.", "rev-vdW-DF2 single point of a molecule in the DFT code, with a search for lower electronic states, 2 runs (3 to 21 atoms): 20 to 49 s each on 8 vCPUs (AMD EPYC).", "optB88-vdW single point of a molecule in the DFT code, with a search for lower electronic states, 2 runs (3 to 21 atoms): 18 to 48 s each on 8 vCPUs (Intel Xeon).", "HSE06-D3(BJ) single point of a molecule in the DFT code, with a search for lower electronic states (21 atoms): 10 s on one H200.", "ωB97M-V single point of a molecule in the DFT code, with a search for lower electronic states (21 atoms): 12 s on one H200.", "HSE06-D3(BJ) single point of a molecule in the DFT code, with a search for lower electronic states (3 atoms): 20 s on 8 vCPUs (AMD EPYC).", "ωB97M-V single point of a molecule in the DFT code, with a search for lower electronic states (3 atoms): 71 s on 8 vCPUs (Intel Xeon)."]}